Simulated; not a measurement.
{"material": "amorphous Nb₀.₈Sn₀.₂O₁.₇₅N₀.₄₄ on 4H-SiC", "family": "amorphous insulators on GaN and silicon carbide", "design": {"channel": "4H-SiC", "host": "Nb", "guest": "Sn", "share": 0.2, "nitrogen": 0.2}, "what": "one periodic stack of amorphous Nb₀.₈Sn₀.₂O₁.₇₅N₀.₄₄ and 4H-SiC(0001), with two interfaces", "formula": "Nb24Sn6C120H24N16O60Si120", "method": "Quenched from the melt with the learned potential PET-MAD, and partly relaxed in r²SCAN with the channel's inner planes held. The barriers use this stack's line-up, HSE06 edges for the channel, and dielectric-dependent PBE0 edges for the vibrating glass. The channel is two mirrored halves, whose backs are capped with hydrogen and face each other across a gap.", "check_against_measurements": {"summary": "Barriers for holes were compared with 18 photoemission values from three groups, mostly of simple oxides on GaN. A change of insulator within one group's values was 0.63 eV off, against 1.03 eV for predicting no change, but among the metal oxides alone it was hardly better than predicting no change. Barriers for electrons failed the same check (1.6 eV off, no better than no change), and oxynitrides, the interface's own dipole and the other properties are unchecked.", "properties": {"barrier for holes": {"bar": "missed, with an error in a change of 0.63 eV, where 0.5 was allowed and predicting no change gives 1.03", "least_change_taken_as_resolved": "0.65 eV"}}, "failed": {"barrier for electrons": "an error in a change of 1.63 eV, against a bar of 0.50 and 1.60 for predicting no change"}}, "known_limit": "Against 12 measured cases on GaN and SiC, ten of this method's conduction edges were within about 0.8 eV, as often high as low. MgO's was about 3 eV too low, and that of an oxide of Al and Ti 1.5 eV too high. So a change in the barrier for electrons between insulators was no better than predicting none.", "caveats": ["By our own rule, a cell is partly crystallised if its cations' strongest Bragg peak is over half a perfect crystal's. Glassy ones have 0.15 to 0.4 of it, and some lie between.", "The hybrid's gaps of these glasses can miss those of real films by about 2 eV either way. Silica's is 9.9 eV against a measured 8.9 (Afanas'ev and Stesmans, 2000), and MgO's barriers on GaN are 2.3 eV for holes and 0.1 for electrons, against a measured 1.2 and 2.8 (Supardan and colleagues, 2019)."], "quench_ps": 13.8, "partly_crystallised": false, "strongest_bragg_peak_of_the_cations": 0.305, "barriers_ev": {"electrons": -0.569, "holes": 1.207}, "r2scan_gap_at_one_k_point_ev": 0.85, "largest_force_left_ev_angstrom": 0.101, "structure_from_learned_potential": {"lattice_angstrom": [[9.228, 5.328, 0.0], [-9.228, 5.328, 0.0], [0.0, 0.0, 47.419]], "sites_fractional": [["Si", 0.9986, 0.5004, 0.5757], ["Si", 0.161, 0.8305, 0.5796], ["Si", 0.9958, 0.0061, 0.5792], ["Si", 0.1663, 0.3365, 0.577], ["Si", 0.3267, 0.662, 0.5787], ["Si", 0.3375, 0.1753, 0.5796], ["Si", 0.5024, 0.5079, 0.579], ["Si", 0.6664, 0.8358, 0.5765], ["Si", 0.4957, 0.9994, 0.578], ["Si", 0.6699, 0.3358, 0.5758], ["Si", 0.8278, 0.6637, 0.5796], ["Si", 0.8313, 0.1676, 0.5773], ["C", 0.1654, 0.6685, 0.5643], ["C", 0.329, 0.0016, 0.5663], ["C", 0.1673, 0.1686, 0.5658], ["C", 0.3342, 0.5012, 0.5646], ["C", 0.4952, 0.8315, 0.5655], ["C", 0.5026, 0.3395, 0.5652], ["C", 0.6673, 0.6692, 0.5643], ["C", 0.8316, 0.0027, 0.5639], ["C", 0.6638, 0.1653, 0.5642], ["C", 0.8341, 0.5039, 0.5638], ["C", 0.9955, 0.8349, 0.5671], ["C", 0.998, 0.3327, 0.5638], ["Si", 0.1668, 0.6674, 0.5248], ["Si", 0.3321, 0.0002, 0.5256], ["Si", 0.1669, 0.1667, 0.5254], ["Si", 0.3339, 0.5004, 0.5249], ["Si", 0.4986, 0.8326, 0.5252], ["Si", 0.5001, 0.3346, 0.5251], ["Si", 0.6669, 0.6667, 0.5248], ["Si", 0.8333, 0.0005, 0.5245], ["Si", 0.6661, 0.166, 0.5245], ["Si", 0.8335, 0.5013, 0.5244], ["Si", 0.9989, 0.8335, 0.5259], ["Si", 0.9995, 0.3329, 0.5244], ["C", 0.1667, 0.5, 0.5117], ["C", 0.3333, 0.8333, 0.5117], ["C", 0.1667, 1.0, 0.5117], ["C", 0.3333, 0.3333, 0.5117], ["C", 0.5, 0.6667, 0.5117], ["C", 0.5, 0.1667, 0.5117], ["C", 0.6667, 0.5, 0.5117], ["C", 0.8333, 0.8333, 0.5117], ["C", 0.6667, 1.0, 0.5117], ["C", 0.8333, 0.3333, 0.5117], ["C", 0.0, 0.6667, 0.5117], ["C", 0.0, 0.1667, 0.5117], ["Si", 0.1667, 0.5, 0.4717], ["Si", 0.3333, 0.8333, 0.4717], ["Si", 0.1667, 1.0, 0.4717], ["Si", 0.3333, 0.3333, 0.4717], ["Si", 0.5, 0.6667, 0.4717], ["Si", 0.5, 0.1667, 0.4717], ["Si", 0.6667, 0.5, 0.4717], ["Si", 0.8333, 0.8333, 0.4717], ["Si", 0.6667, 1.0, 0.4717], ["Si", 0.8333, 0.3333, 0.4717], ["Si", 0.0, 0.6667, 0.4717], ["Si", 0.0, 0.1667, 0.4717], ["C", 0.1667, 0.6667, 0.4584], ["C", 0.3333, 0.0, 0.4584], ["C", 0.1667, 0.1667, 0.4584], ["C", 0.3333, 0.5, 0.4584], ["C", 0.5, 0.8333, 0.4584], ["C", 0.5, 0.3333, 0.4584], ["C", 0.6667, 0.6667, 0.4584], ["C", 0.8333, 0.0, 0.4584], ["C", 0.6667, 0.1667, 0.4584], ["C", 0.8333, 0.5, 0.4584], ["C", 0.0, 0.8333, 0.4584], ["C", 0.0, 0.3333, 0.4584], ["Si", 0.1667, 0.6667, 0.4186], ["Si", 0.3333, 0.0, 0.4186], ["Si", 0.1667, 0.1667, 0.4186], ["Si", 0.3333, 0.5, 0.4186], ["Si", 0.5, 0.8333, 0.4186], ["Si", 0.5, 0.3333, 0.4186], ["Si", 0.6667, 0.6667, 0.4186], ["Si", 0.8333, 0.0, 0.4186], ["Si", 0.6667, 0.1667, 0.4186], ["Si", 0.8333, 0.5, 0.4186], ["Si", 0.0, 0.8333, 0.4186], ["Si", 0.0, 0.3333, 0.4186], ["C", 1.0, 0.5, 0.4055], ["C", 0.1667, 0.8333, 0.4055], ["C", 0.0, 0.0, 0.4055], ["C", 0.1667, 0.3333, 0.4055], ["C", 0.3333, 0.6667, 0.4055], ["C", 0.3333, 0.1667, 0.4055], ["C", 0.5, 0.5, 0.4055], ["C", 0.6667, 0.8333, 0.4055], ["C", 0.5, 1.0, 0.4055], ["C", 0.6667, 0.3333, 0.4055], ["C", 0.8333, 0.6667, 0.4055], ["C", 0.8333, 0.1667, 0.4055], ["Si", 1.0, 0.5, 0.3655], ["Si", 0.1667, 0.8333, 0.3655], ["Si", 0.0, 0.0, 0.3655], ["Si", 0.1667, 0.3333, 0.3655], ["Si", 0.3333, 0.6667, 0.3655], ["Si", 0.3333, 0.1667, 0.3655], ["Si", 0.5, 0.5, 0.3655], ["Si", 0.6667, 0.8333, 0.3655], ["Si", 0.5, 1.0, 0.3655], ["Si", 0.6667, 0.3333, 0.3655], ["Si", 0.8333, 0.6667, 0.3655], ["Si", 0.8333, 0.1667, 0.3655], ["C", 0.1667, 0.6667, 0.3522], ["C", 0.3333, 0.0, 0.3522], ["C", 0.1667, 0.1667, 0.3522], ["C", 0.3333, 0.5, 0.3522], ["C", 0.5, 0.8333, 0.3522], ["C", 0.5, 0.3333, 0.3522], ["C", 0.6667, 0.6667, 0.3522], ["C", 0.8333, 0.0, 0.3522], ["C", 0.6667, 0.1667, 0.3522], ["C", 0.8333, 0.5, 0.3522], ["C", 0.0, 0.8333, 0.3522], ["C", 0.0, 0.3333, 0.3522], ["H", 0.1667, 0.6667, 0.3297], ["H", 0.3333, 0.0, 0.3297], ["H", 0.1667, 0.1667, 0.3297], ["H", 0.3333, 0.5, 0.3297], ["H", 0.5, 0.8333, 0.3297], ["H", 0.5, 0.3333, 0.3297], ["H", 0.6667, 0.6667, 0.3297], ["H", 0.8333, 0.0, 0.3297], ["H", 0.6667, 0.1667, 0.3297], ["H", 0.8333, 0.5, 0.3297], ["H", 0.0, 0.8333, 0.3297], ["H", 0.0, 0.3333, 0.3297], ["Si", 0.0034, 0.5053, 0.9999], ["Si", 0.1683, 0.8342, 0.0013], ["Si", 0.0002, 0.001, 0.0001], ["Si", 0.1657, 0.3315, 0.0], ["Si", 0.3359, 0.6652, 0.0015], ["Si", 0.3324, 0.1646, 0.0013], ["Si", 0.4982, 0.492, 0.9983], ["Si", 0.6673, 0.8325, 0.0003], ["Si", 0.4971, 0.9933, 0.9989], ["Si", 0.6645, 0.3311, 0.9997], ["Si", 0.8375, 0.6692, 0.9984], ["Si", 0.8339, 0.1676, 0.9991], ["C", 0.1692, 0.6676, 0.0138], ["C", 0.335, 0.9993, 0.0133], ["C", 0.1661, 0.1657, 0.0135], ["C", 0.3343, 0.4965, 0.0126], ["C", 0.5022, 0.8326, 0.0137], ["C", 0.5, 0.3309, 0.0137], ["C", 0.6663, 0.6632, 0.0114], ["C", 0.8331, 0.0008, 0.0131], ["C", 0.665, 0.1637, 0.0119], ["C", 0.8326, 0.5003, 0.0123], ["C", 0.0004, 0.8341, 0.0132], ["C", 0.0002, 0.3349, 0.0127], ["Si", 0.1668, 0.6666, 0.0534], ["Si", 0.334, 1.0, 0.0532], ["Si", 0.1663, 0.1664, 0.0533], ["Si", 0.3337, 0.4991, 0.0529], ["Si", 0.5008, 0.8337, 0.0533], ["Si", 0.5003, 0.3334, 0.0532], ["Si", 0.6665, 0.6656, 0.0524], ["Si", 0.8332, 0.0004, 0.053], ["Si", 0.6662, 0.1659, 0.0525], ["Si", 0.8329, 0.5002, 0.0527], ["Si", 0.9997, 0.8333, 0.0531], ["Si", 0.9999, 0.3337, 0.0528], ["C", 0.1667, 0.5, 0.0663], ["C", 0.3333, 0.8333, 0.0663], ["C", 0.1667, 1.0, 0.0663], ["C", 0.3333, 0.3333, 0.0663], ["C", 0.5, 0.6667, 0.0663], ["C", 0.5, 0.1667, 0.0663], ["C", 0.6667, 0.5, 0.0663], ["C", 0.8333, 0.8333, 0.0663], ["C", 0.6667, 1.0, 0.0663], ["C", 0.8333, 0.3333, 0.0663], ["C", 0.0, 0.6667, 0.0663], ["C", 0.0, 0.1667, 0.0663], ["Si", 0.1667, 0.5, 0.1062], ["Si", 0.3333, 0.8333, 0.1062], ["Si", 0.1667, 1.0, 0.1062], ["Si", 0.3333, 0.3333, 0.1062], ["Si", 0.5, 0.6667, 0.1062], ["Si", 0.5, 0.1667, 0.1062], ["Si", 0.6667, 0.5, 0.1062], ["Si", 0.8333, 0.8333, 0.1062], ["Si", 0.6667, 1.0, 0.1062], ["Si", 0.8333, 0.3333, 0.1062], ["Si", 0.0, 0.6667, 0.1062], ["Si", 0.0, 0.1667, 0.1062], ["C", 0.1667, 0.6667, 0.1195], ["C", 0.3333, 0.0, 0.1195], ["C", 0.1667, 0.1667, 0.1195], ["C", 0.3333, 0.5, 0.1195], ["C", 0.5, 0.8333, 0.1195], ["C", 0.5, 0.3333, 0.1195], ["C", 0.6667, 0.6667, 0.1195], ["C", 0.8333, 0.0, 0.1195], ["C", 0.6667, 0.1667, 0.1195], ["C", 0.8333, 0.5, 0.1195], ["C", 0.0, 0.8333, 0.1195], ["C", 0.0, 0.3333, 0.1195], ["Si", 0.1667, 0.6667, 0.1593], ["Si", 0.3333, 0.0, 0.1593], ["Si", 0.1667, 0.1667, 0.1593], ["Si", 0.3333, 0.5, 0.1593], ["Si", 0.5, 0.8333, 0.1593], ["Si", 0.5, 0.3333, 0.1593], ["Si", 0.6667, 0.6667, 0.1593], ["Si", 0.8333, 0.0, 0.1593], ["Si", 0.6667, 0.1667, 0.1593], ["Si", 0.8333, 0.5, 0.1593], ["Si", 0.0, 0.8333, 0.1593], ["Si", 0.0, 0.3333, 0.1593], ["C", 1.0, 0.5, 0.1725], ["C", 0.1667, 0.8333, 0.1725], ["C", 0.0, 0.0, 0.1725], ["C", 0.1667, 0.3333, 0.1725], ["C", 0.3333, 0.6667, 0.1725], ["C", 0.3333, 0.1667, 0.1725], ["C", 0.5, 0.5, 0.1725], ["C", 0.6667, 0.8333, 0.1725], ["C", 0.5, 1.0, 0.1725], ["C", 0.6667, 0.3333, 0.1725], ["C", 0.8333, 0.6667, 0.1725], ["C", 0.8333, 0.1667, 0.1725], ["Si", 1.0, 0.5, 0.2124], ["Si", 0.1667, 0.8333, 0.2124], ["Si", 0.0, 0.0, 0.2124], ["Si", 0.1667, 0.3333, 0.2124], ["Si", 0.3333, 0.6667, 0.2124], ["Si", 0.3333, 0.1667, 0.2124], ["Si", 0.5, 0.5, 0.2124], ["Si", 0.6667, 0.8333, 0.2124], ["Si", 0.5, 1.0, 0.2124], ["Si", 0.6667, 0.3333, 0.2124], ["Si", 0.8333, 0.6667, 0.2124], ["Si", 0.8333, 0.1667, 0.2124], ["C", 0.1667, 0.6667, 0.2257], ["C", 0.3333, 0.0, 0.2257], ["C", 0.1667, 0.1667, 0.2257], ["C", 0.3333, 0.5, 0.2257], ["C", 0.5, 0.8333, 0.2257], ["C", 0.5, 0.3333, 0.2257], ["C", 0.6667, 0.6667, 0.2257], ["C", 0.8333, 0.0, 0.2257], ["C", 0.6667, 0.1667, 0.2257], ["C", 0.8333, 0.5, 0.2257], ["C", 0.0, 0.8333, 0.2257], ["C", 0.0, 0.3333, 0.2257], ["H", 0.1667, 0.6667, 0.2483], ["H", 0.3333, 0.0, 0.2483], ["H", 0.1667, 0.1667, 0.2483], ["H", 0.3333, 0.5, 0.2483], ["H", 0.5, 0.8333, 0.2483], ["H", 0.5, 0.3333, 0.2483], ["H", 0.6667, 0.6667, 0.2483], ["H", 0.8333, 0.0, 0.2483], ["H", 0.6667, 0.1667, 0.2483], ["H", 0.8333, 0.5, 0.2483], ["H", 0.0, 0.8333, 0.2483], ["H", 0.0, 0.3333, 0.2483], ["O", 0.3526, 0.7971, 0.7146], ["O", 0.1325, 0.1705, 0.797], ["O", 0.7292, 0.0514, 0.6607], ["Nb", 0.7445, 0.4655, 0.6446], ["O", 0.8972, 0.4723, 0.6594], ["O", 0.5179, 0.5392, 0.6136], ["O", 0.98, 0.9031, 0.7858], ["O", 0.3354, 0.1688, 0.9666], ["N", 0.255, 0.9128, 0.7588], ["O", 0.7411, 0.7007, 0.9102], ["O", 0.1756, 0.9156, 0.819], ["Nb", 0.1362, 0.3061, 0.6957], ["O", 0.0241, 0.3702, 0.7121], ["N", 0.0131, 0.785, 0.6792], ["Sn", 0.145, 0.4994, 0.8996], ["O", 0.91, 0.5361, 0.9122], ["Nb", 0.0416, 0.7612, 0.7761], ["Nb", 0.5078, 0.5689, 0.8953], ["O", 0.3643, 0.2108, 0.6135], ["N", 0.008, 0.0862, 0.6841], ["O", 0.3556, 0.9907, 0.6713], ["O", 0.6727, 0.5721, 0.6646], ["Nb", 0.2112, 0.023, 0.8955], ["O", 0.9146, 0.936, 0.8449], ["Sn", 0.6495, 0.1445, 0.6364], ["Nb", 0.9058, 0.0746, 0.6468], ["N", 0.583, 0.2672, 0.6583], ["O", 0.3114, 0.4787, 0.8865], ["N", 0.2208, 0.7025, 0.9198], ["Nb", 0.0487, 0.6943, 0.9382], ["N", 0.0029, 0.528, 0.9639], ["O", 0.5233, 0.7359, 0.6647], ["Nb", 0.8082, 0.7806, 0.8728], ["O", 0.3835, 0.1162, 0.9144], ["O", 0.0231, 0.9335, 0.7323], ["Sn", 0.4204, 0.0379, 0.718], ["O", 0.9573, 0.6201, 0.7496], ["N", 0.0674, 0.5366, 0.8622], ["Nb", 0.7374, 0.0896, 0.8988], ["O", 0.9018, 0.6785, 0.8625], ["Nb", 0.8306, 0.8541, 0.9413], ["O", 0.2004, 0.1121, 0.8593], ["Sn", 0.9507, 0.4055, 0.7528], ["O", 0.5466, 0.9448, 0.9084], ["O", 0.7067, 0.2513, 0.9086], ["O", 0.1726, 0.5179, 0.7666], ["Nb", 0.0383, 0.0809, 0.7601], ["O", 0.1507, 0.2247, 0.7325], ["O", 0.1459, 0.8056, 0.6138], ["O", 0.2975, 0.6327, 0.6127], ["O", 0.615, 0.0328, 0.7255], ["O", 0.8239, 0.1646, 0.6123], ["Nb", 0.0366, 0.1783, 0.9369], ["O", 0.8576, 0.6934, 0.9632], ["O", 0.3132, 0.2718, 0.6787], ["Nb", 0.0941, 0.031, 0.8255], ["O", 0.0428, 0.866, 0.916], ["O", 0.7382, 0.8332, 0.7143], ["N", 0.9819, 0.3068, 0.9157], ["O", 0.9808, 0.0311, 0.6129], ["Nb", 0.4157, 0.8067, 0.9364], ["Nb", 0.1347, 0.4816, 0.6354], ["Nb", 0.3511, 0.6659, 0.6851], ["O", 0.1554, 0.3154, 0.9654], ["O", 0.0016, 0.4922, 0.6101], ["O", 0.0199, 0.2859, 0.6567], ["O", 0.9897, 0.6464, 0.8084], ["O", 0.2608, 0.4739, 0.6668], ["O", 0.753, 0.1004, 0.8626], ["Nb", 0.3644, 0.1788, 0.654], ["O", 0.4875, 0.6879, 0.9214], ["Nb", 0.1021, 0.7286, 0.8441], ["O", 0.6764, 0.8338, 0.9651], ["Nb", 0.4882, 0.2974, 0.9423], ["N", 0.985, 0.004, 0.9637], ["O", 0.5256, 0.7719, 0.7625], ["Nb", 0.1646, 0.8463, 0.6542], ["N", 0.1743, 0.5981, 0.8428], ["O", 0.6714, 0.835, 0.6109], ["O", 0.8423, 0.1789, 0.9641], ["O", 0.4803, 0.9648, 0.9644], ["Nb", 0.9299, 0.8896, 0.6961], ["Nb", 0.329, 0.6582, 0.748], ["O", 0.5284, 0.4113, 0.9078], ["O", 0.1719, 0.0226, 0.6458], ["Nb", 0.6411, 0.6974, 0.6402], ["O", 0.8194, 0.8608, 0.6568], ["O", 0.6938, 0.3356, 0.6098], ["O", 0.1613, 0.352, 0.6112], ["N", 0.8589, 0.0661, 0.7592], ["O", 0.4899, 0.4588, 0.9637], ["O", 0.4925, 0.0013, 0.6125], ["N", 0.854, 0.9968, 0.9133], ["N", 0.6193, 0.6666, 0.8615], ["N", 0.3243, 0.5427, 0.7169], ["Sn", 0.8445, 0.3537, 0.9418], ["Sn", 0.8048, 0.434, 0.8735], ["O", 0.2137, 0.8758, 0.8729], ["O", 0.167, 0.1719, 0.9132], ["O", 0.2035, 0.6721, 0.6613], ["O", 0.3485, 0.673, 0.9675], ["O", 0.8025, 0.6368, 0.6143], ["Nb", 0.6856, 0.9256, 0.7413], ["N", 0.6549, 0.3244, 0.9624], ["O", 0.1646, 0.8293, 0.9668], ["N", 0.2462, 0.7974, 0.7651]]}, "structure_after_r2scan": {"lattice_angstrom": [[9.228, 5.328, 0.0], [-9.228, 5.328, 0.0], [0.0, 0.0, 47.419]], "sites_fractional": [["Si", 0.9999, 0.4986, 0.5769], ["Si", 0.1618, 0.8296, 0.5796], ["Si", 0.9966, 0.005, 0.579], ["Si", 0.1684, 0.335, 0.5764], ["Si", 0.3289, 0.6618, 0.578], ["Si", 0.337, 0.1724, 0.5791], ["Si", 0.5026, 0.5069, 0.579], ["Si", 0.6677, 0.8348, 0.5766], ["Si", 0.4963, 0.998, 0.578], ["Si", 0.67, 0.3337, 0.5761], ["Si", 0.8278, 0.662, 0.58], ["Si", 0.8315, 0.1655, 0.5771], ["C", 0.1655, 0.6669, 0.5646], ["C", 0.3296, 0.9998, 0.5662], ["C", 0.1677, 0.167, 0.5654], ["C", 0.3352, 0.5005, 0.5641], ["C", 0.4969, 0.8311, 0.5654], ["C", 0.503, 0.3381, 0.5655], ["C", 0.6679, 0.668, 0.5644], ["C", 0.8324, 0.0013, 0.5638], ["C", 0.6642, 0.1642, 0.5641], ["C", 0.8352, 0.5021, 0.5645], ["C", 0.9959, 0.8336, 0.5673], ["C", 0.9989, 0.3317, 0.5641], ["Si", 0.1666, 0.6668, 0.5249], ["Si", 0.3321, 0.9998, 0.5256], ["Si", 0.1669, 0.1663, 0.5252], ["Si", 0.3342, 0.5003, 0.5247], ["Si", 0.499, 0.8325, 0.5251], ["Si", 0.5003, 0.3345, 0.5252], ["Si", 0.6671, 0.6665, 0.5249], ["Si", 0.8333, 0.0002, 0.5245], ["Si", 0.6661, 0.1658, 0.5246], ["Si", 0.834, 0.5011, 0.5248], ["Si", 0.9987, 0.8332, 0.526], ["Si", 0.9996, 0.3328, 0.5246], ["C", 0.1667, 0.5, 0.5117], ["C", 0.3333, 0.8333, 0.5117], ["C", 0.1667, 1.0, 0.5117], ["C", 0.3333, 0.3333, 0.5117], ["C", 0.5, 0.6667, 0.5117], ["C", 0.5, 0.1667, 0.5117], ["C", 0.6667, 0.5, 0.5117], ["C", 0.8333, 0.8333, 0.5117], ["C", 0.6667, 1.0, 0.5117], ["C", 0.8333, 0.3333, 0.5117], ["C", 0.0, 0.6667, 0.5117], ["C", 0.0, 0.1667, 0.5117], ["Si", 0.1667, 0.5, 0.4717], ["Si", 0.3333, 0.8333, 0.4717], ["Si", 0.1667, 1.0, 0.4717], ["Si", 0.3333, 0.3333, 0.4717], ["Si", 0.5, 0.6667, 0.4717], ["Si", 0.5, 0.1667, 0.4717], ["Si", 0.6667, 0.5, 0.4717], ["Si", 0.8333, 0.8333, 0.4717], ["Si", 0.6667, 1.0, 0.4717], ["Si", 0.8333, 0.3333, 0.4717], ["Si", 0.0, 0.6667, 0.4717], ["Si", 0.0, 0.1667, 0.4717], ["C", 0.1667, 0.6667, 0.4584], ["C", 0.3333, 0.0, 0.4584], ["C", 0.1667, 0.1667, 0.4584], ["C", 0.3333, 0.5, 0.4584], ["C", 0.5, 0.8333, 0.4584], ["C", 0.5, 0.3333, 0.4584], ["C", 0.6667, 0.6667, 0.4584], ["C", 0.8333, 0.0, 0.4584], ["C", 0.6667, 0.1667, 0.4584], ["C", 0.8333, 0.5, 0.4584], ["C", 0.0, 0.8333, 0.4584], ["C", 0.0, 0.3333, 0.4584], ["Si", 0.1667, 0.6667, 0.4186], ["Si", 0.3333, 0.0, 0.4186], ["Si", 0.1667, 0.1667, 0.4186], ["Si", 0.3333, 0.5, 0.4186], ["Si", 0.5, 0.8333, 0.4186], ["Si", 0.5, 0.3333, 0.4186], ["Si", 0.6667, 0.6667, 0.4186], ["Si", 0.8333, 0.0, 0.4186], ["Si", 0.6667, 0.1667, 0.4186], ["Si", 0.8333, 0.5, 0.4186], ["Si", 0.0, 0.8333, 0.4186], ["Si", 0.0, 0.3333, 0.4186], ["C", 1.0, 0.5, 0.4055], ["C", 0.1667, 0.8333, 0.4055], ["C", 0.0, 0.0, 0.4055], ["C", 0.1667, 0.3333, 0.4055], ["C", 0.3333, 0.6667, 0.4055], ["C", 0.3333, 0.1667, 0.4055], ["C", 0.5, 0.5, 0.4055], ["C", 0.6667, 0.8333, 0.4055], ["C", 0.5, 1.0, 0.4055], ["C", 0.6667, 0.3333, 0.4055], ["C", 0.8333, 0.6667, 0.4055], ["C", 0.8333, 0.1667, 0.4055], ["Si", 1.0, 0.5, 0.3655], ["Si", 0.1667, 0.8333, 0.3655], ["Si", 0.0, 0.0, 0.3655], ["Si", 0.1667, 0.3333, 0.3655], ["Si", 0.3333, 0.6667, 0.3655], ["Si", 0.3333, 0.1667, 0.3655], ["Si", 0.5, 0.5, 0.3655], ["Si", 0.6667, 0.8333, 0.3655], ["Si", 0.5, 1.0, 0.3655], ["Si", 0.6667, 0.3333, 0.3655], ["Si", 0.8333, 0.6667, 0.3655], ["Si", 0.8333, 0.1667, 0.3655], ["C", 0.1667, 0.6667, 0.3522], ["C", 0.3333, 0.0, 0.3522], ["C", 0.1667, 0.1667, 0.3522], ["C", 0.3333, 0.5, 0.3522], ["C", 0.5, 0.8333, 0.3522], ["C", 0.5, 0.3333, 0.3522], ["C", 0.6667, 0.6667, 0.3522], ["C", 0.8333, 0.0, 0.3522], ["C", 0.6667, 0.1667, 0.3522], ["C", 0.8333, 0.5, 0.3522], ["C", 0.0, 0.8333, 0.3522], ["C", 0.0, 0.3333, 0.3522], ["H", 0.1667, 0.6667, 0.3297], ["H", 0.3333, 0.0, 0.3297], ["H", 0.1667, 0.1667, 0.3297], ["H", 0.3333, 0.5, 0.3297], ["H", 0.5, 0.8333, 0.3297], ["H", 0.5, 0.3333, 0.3297], ["H", 0.6667, 0.6667, 0.3297], ["H", 0.8333, 0.0, 0.3297], ["H", 0.6667, 0.1667, 0.3297], ["H", 0.8333, 0.5, 0.3297], ["H", 0.0, 0.8333, 0.3297], ["H", 0.0, 0.3333, 0.3297], ["Si", 0.004, 0.506, 0.9993], ["Si", 0.1678, 0.8332, 0.0015], ["Si", 0.9992, 0.9999, 1.0], ["Si", 0.1654, 0.3307, 0.9999], ["Si", 0.3359, 0.6654, 0.0013], ["Si", 0.3331, 0.1651, 0.001], ["Si", 0.4979, 0.4924, 0.9985], ["Si", 0.6664, 0.8335, 0.0012], ["Si", 0.4972, 0.9939, 0.9993], ["Si", 0.6652, 0.3314, 0.9994], ["Si", 0.8363, 0.6697, 0.9987], ["Si", 0.8341, 0.1676, 0.9989], ["C", 0.1695, 0.6675, 0.0139], ["C", 0.3344, 0.9994, 0.0133], ["C", 0.1661, 0.1652, 0.0133], ["C", 0.3335, 0.4964, 0.0125], ["C", 0.5012, 0.8325, 0.0141], ["C", 0.5004, 0.3312, 0.0137], ["C", 0.6656, 0.6639, 0.0118], ["C", 0.8333, 0.0013, 0.0133], ["C", 0.6655, 0.164, 0.0119], ["C", 0.8329, 0.5007, 0.0122], ["C", 0.0005, 0.8339, 0.0133], ["C", 0.0004, 0.335, 0.0125], ["Si", 0.1668, 0.6664, 0.0533], ["Si", 0.3338, 1.0, 0.0531], ["Si", 0.1662, 0.1661, 0.0531], ["Si", 0.3334, 0.4989, 0.0528], ["Si", 0.5004, 0.8336, 0.0534], ["Si", 0.5004, 0.3332, 0.0532], ["Si", 0.6662, 0.6654, 0.0525], ["Si", 0.8334, 0.0007, 0.053], ["Si", 0.6663, 0.1659, 0.0525], ["Si", 0.8329, 0.5002, 0.0525], ["Si", 0.9998, 0.8334, 0.0531], ["Si", 0.9999, 0.3338, 0.0526], ["C", 0.1667, 0.5, 0.0663], ["C", 0.3333, 0.8333, 0.0663], ["C", 0.1667, 1.0, 0.0663], ["C", 0.3333, 0.3333, 0.0663], ["C", 0.5, 0.6667, 0.0663], ["C", 0.5, 0.1667, 0.0663], ["C", 0.6667, 0.5, 0.0663], ["C", 0.8333, 0.8333, 0.0663], ["C", 0.6667, 1.0, 0.0663], ["C", 0.8333, 0.3333, 0.0663], ["C", 0.0, 0.6667, 0.0663], ["C", 0.0, 0.1667, 0.0663], ["Si", 0.1667, 0.5, 0.1062], ["Si", 0.3333, 0.8333, 0.1062], ["Si", 0.1667, 1.0, 0.1062], ["Si", 0.3333, 0.3333, 0.1062], ["Si", 0.5, 0.6667, 0.1062], ["Si", 0.5, 0.1667, 0.1062], ["Si", 0.6667, 0.5, 0.1062], ["Si", 0.8333, 0.8333, 0.1062], ["Si", 0.6667, 1.0, 0.1062], ["Si", 0.8333, 0.3333, 0.1062], ["Si", 0.0, 0.6667, 0.1062], ["Si", 0.0, 0.1667, 0.1062], ["C", 0.1667, 0.6667, 0.1195], ["C", 0.3333, 0.0, 0.1195], ["C", 0.1667, 0.1667, 0.1195], ["C", 0.3333, 0.5, 0.1195], ["C", 0.5, 0.8333, 0.1195], ["C", 0.5, 0.3333, 0.1195], ["C", 0.6667, 0.6667, 0.1195], ["C", 0.8333, 0.0, 0.1195], ["C", 0.6667, 0.1667, 0.1195], ["C", 0.8333, 0.5, 0.1195], ["C", 0.0, 0.8333, 0.1195], ["C", 0.0, 0.3333, 0.1195], ["Si", 0.1667, 0.6667, 0.1593], ["Si", 0.3333, 0.0, 0.1593], ["Si", 0.1667, 0.1667, 0.1593], ["Si", 0.3333, 0.5, 0.1593], ["Si", 0.5, 0.8333, 0.1593], ["Si", 0.5, 0.3333, 0.1593], ["Si", 0.6667, 0.6667, 0.1593], ["Si", 0.8333, 0.0, 0.1593], ["Si", 0.6667, 0.1667, 0.1593], ["Si", 0.8333, 0.5, 0.1593], ["Si", 0.0, 0.8333, 0.1593], ["Si", 0.0, 0.3333, 0.1593], ["C", 1.0, 0.5, 0.1725], ["C", 0.1667, 0.8333, 0.1725], ["C", 0.0, 0.0, 0.1725], ["C", 0.1667, 0.3333, 0.1725], ["C", 0.3333, 0.6667, 0.1725], ["C", 0.3333, 0.1667, 0.1725], ["C", 0.5, 0.5, 0.1725], ["C", 0.6667, 0.8333, 0.1725], ["C", 0.5, 1.0, 0.1725], ["C", 0.6667, 0.3333, 0.1725], ["C", 0.8333, 0.6667, 0.1725], ["C", 0.8333, 0.1667, 0.1725], ["Si", 1.0, 0.5, 0.2124], ["Si", 0.1667, 0.8333, 0.2124], ["Si", 0.0, 0.0, 0.2124], ["Si", 0.1667, 0.3333, 0.2124], ["Si", 0.3333, 0.6667, 0.2124], ["Si", 0.3333, 0.1667, 0.2124], ["Si", 0.5, 0.5, 0.2124], ["Si", 0.6667, 0.8333, 0.2124], ["Si", 0.5, 1.0, 0.2124], ["Si", 0.6667, 0.3333, 0.2124], ["Si", 0.8333, 0.6667, 0.2124], ["Si", 0.8333, 0.1667, 0.2124], ["C", 0.1667, 0.6667, 0.2257], ["C", 0.3333, 0.0, 0.2257], ["C", 0.1667, 0.1667, 0.2257], ["C", 0.3333, 0.5, 0.2257], ["C", 0.5, 0.8333, 0.2257], ["C", 0.5, 0.3333, 0.2257], ["C", 0.6667, 0.6667, 0.2257], ["C", 0.8333, 0.0, 0.2257], ["C", 0.6667, 0.1667, 0.2257], ["C", 0.8333, 0.5, 0.2257], ["C", 0.0, 0.8333, 0.2257], ["C", 0.0, 0.3333, 0.2257], ["H", 0.1667, 0.6667, 0.2483], ["H", 0.3333, 0.0, 0.2483], ["H", 0.1667, 0.1667, 0.2483], ["H", 0.3333, 0.5, 0.2483], ["H", 0.5, 0.8333, 0.2483], ["H", 0.5, 0.3333, 0.2483], ["H", 0.6667, 0.6667, 0.2483], ["H", 0.8333, 0.0, 0.2483], ["H", 0.6667, 0.1667, 0.2483], ["H", 0.8333, 0.5, 0.2483], ["H", 0.0, 0.8333, 0.2483], ["H", 0.0, 0.3333, 0.2483], ["O", 0.3296, 0.7853, 0.7154], ["O", 0.1439, 0.1808, 0.7959], ["O", 0.7304, 0.0492, 0.6602], ["Nb", 0.7345, 0.4582, 0.6453], ["O", 0.8816, 0.4635, 0.6616], ["O", 0.517, 0.538, 0.6136], ["O", 0.988, 0.9148, 0.7865], ["O", 0.3398, 0.17, 0.9664], ["N", 0.2686, 0.9256, 0.7608], ["O", 0.756, 0.6988, 0.9116], ["O", 0.1839, 0.9215, 0.8189], ["Nb", 0.1367, 0.2898, 0.6942], ["O", 0.0544, 0.3898, 0.7097], ["N", 0.0106, 0.7736, 0.68], ["Sn", 0.146, 0.4989, 0.8984], ["O", 0.9203, 0.5396, 0.9123], ["Nb", 0.0508, 0.7722, 0.7757], ["Nb", 0.5227, 0.5817, 0.8957], ["O", 0.3587, 0.2011, 0.6133], ["N", 0.0013, 0.0789, 0.6848], ["O", 0.3536, 0.9795, 0.6709], ["O", 0.6616, 0.5639, 0.665], ["Nb", 0.2301, 0.0294, 0.8939], ["O", 0.934, 0.954, 0.8453], ["Sn", 0.6502, 0.1417, 0.6359], ["Nb", 0.9048, 0.0682, 0.6465], ["N", 0.5753, 0.2539, 0.6584], ["O", 0.3244, 0.4946, 0.8871], ["N", 0.2325, 0.7077, 0.9193], ["Nb", 0.0619, 0.7026, 0.9364], ["N", 0.0058, 0.5277, 0.9633], ["O", 0.5248, 0.7392, 0.6636], ["Nb", 0.8259, 0.8092, 0.8756], ["O", 0.3993, 0.1249, 0.9141], ["O", 0.0355, 0.9341, 0.7329], ["Sn", 0.432, 0.0356, 0.7155], ["O", 0.9808, 0.6378, 0.7475], ["N", 0.0595, 0.5331, 0.8624], ["Nb", 0.7488, 0.0955, 0.8978], ["O", 0.9188, 0.7042, 0.8642], ["Nb", 0.8208, 0.8477, 0.9423], ["O", 0.2191, 0.122, 0.8588], ["Sn", 0.9635, 0.4226, 0.7477], ["O", 0.5592, 0.9517, 0.9098], ["O", 0.7194, 0.2575, 0.9073], ["O", 0.18, 0.5287, 0.7633], ["Nb", 0.0457, 0.085, 0.7602], ["O", 0.1588, 0.2253, 0.7313], ["O", 0.1472, 0.8052, 0.6138], ["O", 0.3035, 0.6331, 0.6123], ["O", 0.6142, 0.0055, 0.7206], ["O", 0.8219, 0.1588, 0.6121], ["Nb", 0.0432, 0.1743, 0.9366], ["O", 0.8514, 0.6954, 0.9639], ["O", 0.3103, 0.2672, 0.6779], ["Nb", 0.1076, 0.0426, 0.825], ["O", 0.0648, 0.8704, 0.9151], ["O", 0.7452, 0.8119, 0.7161], ["N", 0.9862, 0.3017, 0.9154], ["O", 0.9852, 0.0306, 0.6129], ["Nb", 0.427, 0.8123, 0.9369], ["Nb", 0.1496, 0.4808, 0.6347], ["Nb", 0.3585, 0.6648, 0.6862], ["O", 0.1564, 0.3114, 0.9652], ["O", 0.0073, 0.4894, 0.6117], ["O", 0.0241, 0.2784, 0.6551], ["O", 0.9884, 0.6592, 0.808], ["O", 0.2626, 0.4737, 0.6682], ["O", 0.7534, 0.0945, 0.8618], ["Nb", 0.358, 0.1681, 0.6533], ["O", 0.5067, 0.6968, 0.9231], ["Nb", 0.1054, 0.7346, 0.8439], ["O", 0.6726, 0.8382, 0.966], ["Nb", 0.4928, 0.3018, 0.9421], ["N", 0.9825, 0.9993, 0.9634], ["O", 0.5387, 0.7869, 0.7645], ["Nb", 0.1622, 0.8324, 0.6545], ["N", 0.1678, 0.6011, 0.8422], ["O", 0.6767, 0.8359, 0.611], ["O", 0.8427, 0.1781, 0.9639], ["O", 0.4813, 0.9666, 0.9649], ["Nb", 0.9347, 0.8814, 0.6975], ["Nb", 0.3471, 0.6718, 0.748], ["O", 0.5357, 0.4183, 0.9082], ["O", 0.167, 0.0123, 0.6477], ["Nb", 0.644, 0.697, 0.6403], ["O", 0.8209, 0.8546, 0.6575], ["O", 0.693, 0.331, 0.6102], ["O", 0.1725, 0.3512, 0.6107], ["N", 0.8651, 0.0682, 0.7578], ["O", 0.4915, 0.4603, 0.9642], ["O", 0.4931, 0.9978, 0.6125], ["N", 0.857, 0.9852, 0.9111], ["N", 0.6367, 0.6974, 0.8642], ["N", 0.3807, 0.5745, 0.7182], ["Sn", 0.8495, 0.355, 0.9414], ["Sn", 0.8127, 0.4552, 0.8724], ["O", 0.2348, 0.8863, 0.8719], ["O", 0.1761, 0.1716, 0.9135], ["O", 0.2039, 0.6672, 0.661], ["O", 0.3511, 0.6732, 0.9673], ["O", 0.8007, 0.634, 0.6148], ["Nb", 0.6948, 0.9185, 0.7405], ["N", 0.6584, 0.3254, 0.9622], ["O", 0.1638, 0.8268, 0.9669], ["N", 0.262, 0.8136, 0.7681]]}, "definitions": "The barrier for holes is the channel's valence edge less the insulator's, and that for electrons is the insulator's conduction edge less the channel's. By our own rule, the glass's valence edge passes over one filled level for every 20 anions, which in oxides usually puts it 0.2 to 0.7 eV under the highest, and with nitrogen can put it further. Its conduction edge passes over up to as many empty levels that are spread over fewer than ten atoms.", "run_times": ["r²SCAN and HSE06 on the channel's crystal (8 atoms): 8 s on 16 vCPUs (Intel Xeon).", "melt, quench and vibrations of the glass with PET-MAD, 6 runs (102 atoms): 1,849 to 1,999 s each on 4 vCPUs (AMD EPYC).", "r²SCAN relaxation of the glass in the DFT code, 6 runs (102 atoms): 326 to 977 s each on 16 vCPUs (Intel Xeon).", "levels of the glass in the DFT code, once with HSE06 and twice with dielectric-dependent PBE0, 6 runs (102 atoms): 432 to 887 s each on 16 vCPUs (Intel Xeon).", "melt and quench of the insulator on the channel with PET-MAD, 10 runs (274 atoms): 1,316 to 1,963 s each on 16 vCPUs (AMD EPYC).", "r²SCAN relaxation of the stack in the DFT code, 10 runs (370 atoms): 217 to 728 s each on 16 vCPUs (Intel Xeon)."]}